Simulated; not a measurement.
{"material": "Pt₂Si on GaN(000-1)", "family": "contacts to nitride semiconductors", "design": {"semiconductor": "GaN", "face": "(000-1)", "contact": "Pt2Si"}, "name": "Pt₂Si on GaN(000-1)", "semiconductor": "GaN", "semiconductor_face": "(000-1)", "contact": "Pt2Si", "contact_structure": "ThH₂ type", "contact_space_group": "I4/mmm", "spin": "none, so any magnetic order is left out", "terminating_element": null, "segregated_element": null, "method": "Periodic cells of alternating semiconductor and contact, each with two interfaces and its own orientation of the contact, which takes the strain. The learned potential PET-MAD chose each cell's endings and arrangement. Our DFT code then relaxed all but the semiconductor's middle in r²SCAN (PAW, 480 eV). A barrier joins r²SCAN's Fermi level to the bulk's HSE06 band edges through the electrostatic potential in that middle, with spin–orbit coupling in the valence edge. It is the named face's, and the interface energy is the mean of that face's and the opposite one's. The interface energy is against the bulk semiconductor and the strained contact, whose strain energy is the learned potential's, at the chemical potentials given, which are in the middle of any range that is left free, and against the pure element for any added atoms. That with no reservoir has each cell at the potentials that favour it least, of those that the two crystals allow. A relaxation has settled once its forces are under 0.12 eV/Å and the next step promises under 0.03 eV, or once they are under 0.35 eV/Å and two steps have gained under 0.03 eV.", "check_against_measurements": {"summary": "This method failed its comparison with measurements on such contacts. Against published electron barriers of 13 contacts on GaN and AlN, it was 1.16 eV off (root mean square), though studies of n-type and p-type layers differ by more than that among themselves. Within one study, the difference between two contacts was 1.00 eV off, which is worse than the 0.42 eV of predicting none. AlGaN₂, BN, most compounds and interface energies are unchecked. That comparison came before the search was made to favour stoichiometric faces, and a rerun of most of its cases was still worse than predicting none. The calculated gaps of GaN and AlN are 3.15 and 5.61 eV, against a measured 3.43 (Liu et al., MRS Proceedings) and 6.02 (Physical Review B 82, 075208, 2010). So these values are this method's, and aren't known to be a real contact's.", "properties": {}}, "notes": ["on this polar face the barrier is rough, as the potential's slope in the semiconductor's middle is followed in a straight line to the face", "every interface is clean and at 0 K; the search lets the outer 3 to 4 Å of each crystal mix, which for a reactive metal can take up most or all of the contact, as that may be only 11 Å thick", "the search is short and can miss the lowest arrangement, and the barriers have no image lowering or band bending", "the k-mesh is shifted to leave out the zone's centre, so states at a band's very edge aren't sampled; a negative barrier means that the Fermi level lies in the band, and its size is rough", "VASP supplied the band edges' small steps from the k-mesh to the true extrema, and the spin–orbit shift", "in choosing the cells, any more or less N than a stoichiometric face has was priced at whichever end of the semiconductor's range of chemical potentials favours it least", "the search could add or remove outer atoms, so the element that meets the contact needn't be the one that usually ends this face"], "caution": "Some of these results are doubtful; see the notes after them.", "electron_barrier_eV": 1.02, "hole_barrier_eV": 2.13, "hse06_band_gap_eV": 3.15, "interface_energy_J_per_m2": 1.43, "interface_energy_with_no_reservoir_J_per_m2": 1.74, "values_are": "means over the cells", "cells_without_a_result": 0, "barrier_standard_error_eV": 0.33, "barrier_standard_error_is": "from these cells' scatter", "chemical_potentials_against_the_elements_eV": {"Ga": -0.65, "N": -0.65, "Pt": -0.58, "Si": -1.16}, "cells": [{"contact_face": "(001)", "contact_strains_percent": [-1.0, -4.7], "area_angstrom2": 44.0, "formula": "Ga44N45Pt30Si15", "electron_barrier_eV": 1.68, "hole_barrier_eV": 1.47, "interface_energy_J_per_m2": 1.11, "rough_electron_barrier_at_the_opposite_face_eV": 1.55, "k_mesh": [6, 4, 1], "largest_force_eV_per_angstrom": 0.038, "relaxation_settled": true, "thickest_mixed_layer_angstrom": 0.7, "contact_atoms": 45, "contact_atoms_over_3.6_angstrom_from_the_semiconductors": 30, "structure_from_the_learned_potential": {"lattice_angstrom": [[4.783, 2.761, 0.0], [-6.377, 5.523, 0.0], [1.617, -2.369, 39.093]], "species": ["Pt", "Pt", "Pt", "Pt", "Pt", "Pt", "Si", "Si", "Si", "Pt", "Pt", "Pt", "Pt", "Pt", "Pt", "Ga", "Ga", "Ga", "Ga", "Ga", "N", "N", "N", "N", "N", "Ga", "Ga", "Ga", "Ga", "Ga", "N", "N", "N", "N", "N", "Ga", "Ga", "Ga", "Ga", "Ga", "N", "N", "N", "N", "N", "Ga", "Ga", "Ga", "Ga", "Ga", "N", "N", "N", "N", "N", "Ga", "Ga", "Ga", "Ga", "Ga", "N", "N", "N", "N", "N", "Ga", "Ga", "Ga", "Ga", "Ga", "N", "N", "N", "N", "N", "Ga", "Ga", "Ga", "Ga", "Ga", "N", "N", "N", "N", "N", "Ga", "Ga", "Ga", "Ga", "Ga", "N", "N", "N", "N", "N", "Si", "Ga", "Ga", "Ga", "Ga", "N", "N", "N", "N", "N", "Si", "Si", "Pt", "Pt", "Pt", "Pt", "Pt", "Pt", "Si", "Si", "Si", "Pt", "Pt", "Pt", "Pt", "Pt", "Pt", "Si", "Si", "Si", "Pt", "Pt", "Pt", "Pt", "Pt", "Pt", "Si", "Si", "Si"], "cartesian_positions_angstrom": [[-2.162, 4.216, -16.163], [-3.482, 6.532, -16.154], [-0.837, 1.91, -16.161], [1.546, 3.3, -16.144], [-5.864, 5.143, -16.142], [0.233, 5.597, -16.136], [3.419, 2.846, -14.594], [-3.968, 4.698, -14.585], [-0.361, 3.729, -14.574], [0.22, 5.595, -13.184], [-1.149, 7.865, -13.155], [1.585, 3.327, -13.153], [-3.551, 6.499, -13.096], [-0.79, 1.931, -13.069], [-2.161, 4.221, -13.019], [-1.598, 2.766, -10.754], [-3.17, 5.523, -10.742], [-6.369, 5.52, -10.717], [-0.002, 5.517, -10.714], [1.594, 2.755, -10.714], [3.193, 3.679, -10.06], [-3.187, 3.682, -10.052], [-4.776, 6.441, -10.054], [-0.004, 3.676, -10.049], [-1.59, 6.439, -10.045], [3.19, 3.68, -8.1], [-0.002, 3.678, -8.098], [-3.188, 3.679, -8.095], [1.596, 0.918, -8.097], [-1.594, 6.438, -8.095], [1.594, 2.758, -7.463], [-0.0, -0.003, -7.462], [0.0, 5.518, -7.46], [-1.596, 2.757, -7.461], [-3.19, 5.518, -7.46], [-3.188, 5.521, -5.507], [-1.594, 2.76, -5.507], [0.001, 5.521, -5.507], [0.0, -0.001, -5.508], [1.595, 2.761, -5.509], [-4.783, 6.442, -4.871], [-3.188, 3.68, -4.87], [-1.594, 6.442, -4.871], [3.188, 3.68, -4.871], [-0.0, 3.68, -4.871], [-4.783, 6.443, -2.917], [-3.188, 3.682, -2.917], [-1.594, 6.443, -2.917], [3.188, 3.682, -2.917], [0.0, 3.682, -2.917], [-3.188, 5.522, -2.277], [-1.594, 2.761, -2.277], [0.0, 5.522, -2.277], [0.0, 0.0, -2.277], [1.594, 2.761, -2.277], [-3.188, 5.522, -0.32], [-1.594, 2.761, -0.32], [0.0, 5.522, -0.32], [0.0, 0.0, -0.32], [1.594, 2.761, -0.32], [-4.783, 6.443, 0.32], [-3.188, 3.682, 0.32], [-1.594, 6.443, 0.32], [3.188, 3.682, 0.32], [0.0, 3.682, 0.32], [-4.783, 6.443, 2.277], [-3.188, 3.682, 2.277], [-1.594, 6.443, 2.277], [3.188, 3.682, 2.277], [0.0, 3.682, 2.277], [-3.188, 5.522, 2.917], [-1.594, 2.761, 2.917], [0.0, 5.522, 2.917], [0.0, 0.0, 2.917], [1.594, 2.761, 2.917], [-3.187, 5.522, 4.866], [-1.593, 2.764, 4.868], [0.003, 5.526, 4.875], [-0.001, 0.004, 4.866], [1.596, 2.765, 4.875], [-4.782, 6.44, 5.5], [-3.183, 3.686, 5.514], [-1.599, 6.448, 5.5], [3.193, 3.688, 5.514], [-0.004, 3.682, 5.505], [-4.778, 6.446, 7.45], [-1.592, 6.45, 7.45], [-0.009, 3.681, 7.464], [3.192, 3.681, 7.475], [-3.19, 3.691, 7.476], [1.594, 2.751, 8.052], [-0.012, 5.532, 8.053], [-1.602, 2.761, 8.14], [-3.188, 5.549, 8.108], [-6.357, 5.515, 8.108], [-1.592, 2.766, 9.994], [1.566, 2.88, 10.012], [0.085, 5.446, 10.015], [-0.069, 0.067, 10.057], [-3.17, 5.437, 10.058], [-0.144, 3.603, 10.443], [-3.062, 3.584, 10.464], [3.162, 3.846, 10.467], [-1.553, 6.43, 10.721], [1.599, 0.971, 10.72], [1.412, 1.267, 12.417], [-1.398, 6.13, 12.42], [-0.595, 1.855, 13.569], [-1.894, 4.102, 13.58], [1.841, 3.264, 13.635], [0.543, 5.508, 13.644], [-5.575, 5.082, 13.912], [-3.183, 6.461, 13.914], [-0.052, 3.662, 15.137], [3.646, 2.922, 15.255], [-3.636, 4.486, 15.261], [0.512, 5.509, 16.811], [-0.543, 1.868, 16.84], [-3.19, 6.457, 16.793], [-1.857, 4.14, 16.839], [1.828, 3.235, 16.814], [-5.583, 5.078, 16.795], [1.332, 1.395, 18.33], [-1.331, 5.998, 18.33], [-2.418, 2.304, 18.362], [-5.587, 5.075, 19.844], [-1.869, 4.152, 19.889], [1.847, 3.229, 19.903], [-3.194, 6.454, 19.855], [0.518, 5.533, 19.901], [-0.541, 1.851, 19.883], [-0.007, 3.694, 21.428], [3.714, 2.76, 21.408], [-3.733, 4.625, 21.411]]}, "structure_relaxed_in_r2scan": {"lattice_angstrom": [[4.783, 2.761, 0.0], [-6.377, 5.523, 0.0], [1.629, -2.361, 39.072]], "species": ["Pt", "Pt", "Pt", "Pt", "Pt", "Pt", "Si", "Si", "Si", "Pt", "Pt", "Pt", "Pt", "Pt", "Pt", "Ga", "Ga", "Ga", "Ga", "Ga", "N", "N", "N", "N", "N", "Ga", "Ga", "Ga", "Ga", "Ga", "N", "N", "N", "N", "N", "Ga", "Ga", "Ga", "Ga", "Ga", "N", "N", "N", "N", "N", "Ga", "Ga", "Ga", "Ga", "Ga", "N", "N", "N", "N", "N", "Ga", "Ga", "Ga", "Ga", "Ga", "N", "N", "N", "N", "N", "Ga", "Ga", "Ga", "Ga", "Ga", "N", "N", "N", "N", "N", "Ga", "Ga", "Ga", "Ga", "Ga", "N", "N", "N", "N", "N", "Ga", "Ga", "Ga", "Ga", "Ga", "N", "N", "N", "N", "N", "Si", "Ga", "Ga", "Ga", "Ga", "N", "N", "N", "N", "N", "Si", "Si", "Pt", "Pt", "Pt", "Pt", "Pt", "Pt", "Si", "Si", "Si", "Pt", "Pt", "Pt", "Pt", "Pt", "Pt", "Si", "Si", "Si", "Pt", "Pt", "Pt", "Pt", "Pt", "Pt", "Si", "Si", "Si"], "cartesian_positions_angstrom": [[-2.173, 4.205, -16.176], [-3.482, 6.527, -16.158], [-0.854, 1.894, -16.183], [1.527, 3.287, -16.162], [-5.86, 5.138, -16.15], [0.222, 5.587, -16.131], [3.409, 2.838, -14.62], [-3.963, 4.695, -14.598], [-0.396, 3.702, -14.588], [0.201, 5.582, -13.193], [-1.138, 7.884, -13.174], [1.546, 3.281, -13.183], [-3.52, 6.493, -13.098], [-0.841, 1.903, -13.063], [-2.178, 4.195, -13.004], [-1.587, 2.773, -10.739], [-3.161, 5.538, -10.732], [-6.359, 5.527, -10.724], [0.002, 5.523, -10.71], [1.6, 2.766, -10.723], [3.2, 3.683, -10.06], [-3.184, 3.69, -10.054], [-4.772, 6.452, -10.055], [0.005, 3.685, -10.047], [-1.581, 6.448, -10.041], [3.195, 3.685, -8.101], [0.005, 3.683, -8.096], [-3.182, 3.686, -8.095], [1.601, 0.924, -8.098], [-1.588, 6.446, -8.092], [1.601, 2.765, -7.462], [0.006, 0.004, -7.461], [0.007, 5.524, -7.459], [-1.59, 2.763, -7.461], [-3.184, 5.525, -7.46], [-3.187, 5.524, -5.506], [-1.592, 2.762, -5.506], [0.003, 5.523, -5.505], [0.002, 0.002, -5.507], [1.598, 2.762, -5.507], [-4.781, 6.444, -4.871], [-3.186, 3.683, -4.87], [-1.592, 6.444, -4.872], [3.191, 3.682, -4.871], [0.002, 3.682, -4.872], [-4.783, 6.443, -2.917], [-3.188, 3.682, -2.917], [-1.594, 6.443, -2.917], [3.188, 3.682, -2.917], [0.0, 3.682, -2.917], [-3.188, 5.522, -2.277], [-1.594, 2.761, -2.277], [0.0, 5.522, -2.277], [0.0, 0.0, -2.277], [1.594, 2.761, -2.277], [-3.188, 5.522, -0.32], [-1.594, 2.761, -0.32], [0.0, 5.522, -0.32], [0.0, 0.0, -0.32], [1.594, 2.761, -0.32], [-4.783, 6.443, 0.32], [-3.188, 3.682, 0.32], [-1.594, 6.443, 0.32], [3.188, 3.682, 0.32], [0.0, 3.682, 0.32], [-4.783, 6.443, 2.277], [-3.188, 3.682, 2.277], [-1.594, 6.443, 2.277], [3.188, 3.682, 2.277], [0.0, 3.682, 2.277], [-3.188, 5.522, 2.917], [-1.594, 2.761, 2.917], [0.0, 5.522, 2.917], [0.0, 0.0, 2.917], [1.594, 2.761, 2.917], [-3.188, 5.521, 4.867], [-1.594, 2.763, 4.869], [0.001, 5.524, 4.877], [-0.002, 0.003, 4.867], [1.595, 2.763, 4.877], [-4.782, 6.438, 5.501], [-3.183, 3.685, 5.517], [-1.6, 6.448, 5.502], [3.193, 3.687, 5.517], [-0.005, 3.68, 5.507], [-4.779, 6.444, 7.451], [-1.594, 6.45, 7.451], [-0.01, 3.679, 7.465], [3.192, 3.679, 7.476], [-3.191, 3.69, 7.476], [1.594, 2.751, 8.055], [-0.012, 5.532, 8.055], [-1.604, 2.758, 8.151], [-3.188, 5.547, 8.116], [-6.358, 5.515, 8.114], [-1.594, 2.765, 10.003], [1.564, 2.879, 10.009], [0.084, 5.442, 10.01], [-0.072, 0.068, 10.059], [-3.168, 5.432, 10.061], [-0.145, 3.601, 10.445], [-3.065, 3.58, 10.48], [3.159, 3.845, 10.48], [-1.55, 6.433, 10.724], [1.601, 0.969, 10.725], [1.414, 1.256, 12.421], [-1.391, 6.137, 12.422], [-0.591, 1.851, 13.576], [-1.882, 4.105, 13.573], [1.84, 3.258, 13.63], [0.551, 5.508, 13.641], [-5.571, 5.079, 13.91], [-3.178, 6.459, 13.904], [-0.047, 3.663, 15.142], [3.643, 2.916, 15.256], [-3.628, 4.484, 15.255], [0.514, 5.509, 16.798], [-0.535, 1.866, 16.823], [-3.185, 6.457, 16.789], [-1.853, 4.144, 16.83], [1.831, 3.234, 16.809], [-5.577, 5.076, 16.794], [1.327, 1.394, 18.323], [-1.329, 5.991, 18.323], [-2.411, 2.304, 18.349], [-5.589, 5.072, 19.824], [-1.864, 4.151, 19.875], [1.849, 3.229, 19.883], [-3.196, 6.449, 19.846], [0.524, 5.532, 19.887], [-0.539, 1.849, 19.874], [-0.0, 3.694, 21.408], [3.703, 2.762, 21.384], [-3.73, 4.614, 21.386]]}}, {"contact_face": "(101)", "contact_strains_percent": [7.0, 2.2], "area_angstrom2": 61.6, "formula": "Ga63N63Pt36Si20", "electron_barrier_eV": 0.77, "hole_barrier_eV": 2.38, "interface_energy_J_per_m2": 1.45, "rough_electron_barrier_at_the_opposite_face_eV": 1.12, "k_mesh": [4, 4, 1], "largest_force_eV_per_angstrom": 0.112, "relaxation_settled": true, "thickest_mixed_layer_angstrom": 0.0, "contact_atoms": 56, "contact_atoms_over_3.6_angstrom_from_the_semiconductors": 40, "structure_from_the_learned_potential": {"lattice_angstrom": [[6.377, 5.523, 0.0], [-7.971, 2.761, 0.0], [3.137, 0.135, 38.271]], "species": ["Pt", "Pt", "Pt", "Pt", "Pt", "Pt", "Pt", "Pt", "Si", "Si", "Si", "Si", "Pt", "Pt", "Pt", "Pt", "Ga", "Ga", "Ga", "Ga", "Ga", "Ga", "Ga", "N", "N", "N", "N", "N", "N", "N", "Ga", "Ga", "Ga", "Ga", "Ga", "Ga", "Ga", "N", "N", "N", "N", "N", "N", "N", "Ga", "Ga", "Ga", "Ga", "Ga", "Ga", "Ga", "N", "N", "N", "N", "N", "N", "N", "Ga", "Ga", "Ga", "Ga", "Ga", "Ga", "Ga", "N", "N", "N", "N", "N", "N", "N", "Ga", "Ga", "Ga", "Ga", "Ga", "Ga", "Ga", "N", "N", "N", "N", "N", "N", "N", "Ga", "Ga", "Ga", "Ga", "Ga", "Ga", "Ga", "N", "N", "N", "N", "N", "N", "N", "Ga", "Ga", "Ga", "Ga", "Ga", "Ga", "Ga", "N", "N", "N", "N", "N", "N", "N", "Ga", "Ga", "Ga", "Ga", "Ga", "Ga", "Ga", "N", "N", "N", "N", "N", "N", "N", "Ga", "Ga", "Ga", "Ga", "Ga", "Ga", "Ga", "N", "N", "N", "N", "N", "N", "N", "Si", "Si", "Si", "Si", "Pt", "Pt", "Pt", "Pt", "Pt", "Pt", "Pt", "Pt", "Si", "Si", "Si", "Si", "Pt", "Pt", "Pt", "Pt", "Pt", "Pt", "Pt", "Pt", "Si", "Si", "Si", "Si", "Pt", "Pt", "Pt", "Pt", "Pt", "Pt", "Pt", "Pt", "Si", "Si", "Si", "Si"], "cartesian_positions_angstrom": [[3.193, 3.679, -15.901], [-0.01, 0.904, -15.837], [-0.777, 5.055, -15.838], [-3.982, 2.31, -15.838], [3.969, 5.916, -14.31], [-3.226, 4.645, -14.318], [0.865, 3.23, -14.307], [0.003, 7.36, -14.281], [3.194, 3.677, -13.424], [-0.006, 0.896, -13.372], [-0.77, 5.061, -13.369], [-3.996, 2.316, -13.37], [-1.592, 2.756, -13.206], [1.649, 5.531, -12.903], [-2.404, 6.844, -12.905], [-5.612, 4.174, -12.903], [-1.592, 2.758, -10.734], [3.099, 5.523, -10.717], [-3.14, 5.595, -10.719], [1.637, 2.678, -10.717], [-1.649, 8.195, -10.704], [0.103, 5.513, -10.705], [-4.827, 2.848, -10.703], [-1.642, 0.891, -10.112], [0.046, 3.648, -10.112], [-3.185, 3.732, -10.112], [3.189, 3.678, -10.058], [-1.514, 6.389, -9.998], [1.598, 6.532, -9.995], [-6.459, 3.634, -9.996], [-1.608, 0.909, -8.121], [-3.188, 3.694, -8.121], [0.014, 3.67, -8.121], [3.188, 3.678, -8.092], [-1.573, 6.426, -8.052], [-6.399, 3.667, -8.051], [1.596, 6.465, -8.05], [-1.595, 2.757, -7.5], [1.595, 2.755, -7.465], [-3.187, 5.521, -7.466], [3.185, 5.518, -7.465], [0.017, 5.501, -7.452], [6.353, 5.512, -7.452], [-4.777, 2.781, -7.452], [-4.778, 2.768, -5.495], [-3.189, 5.519, -5.504], [-1.594, 2.76, -5.525], [0.005, 5.514, -5.495], [-0.008, -0.001, -5.495], [1.594, 2.763, -5.504], [3.192, 5.521, -5.504], [-6.38, 3.681, -4.874], [3.188, 3.68, -4.874], [-3.182, 3.68, -4.875], [-1.594, 6.439, -4.874], [-1.598, 0.924, -4.875], [-0.003, 3.674, -4.875], [1.596, 6.443, -4.874], [-6.377, 3.682, -2.917], [3.188, 3.682, -2.917], [-3.188, 3.682, -2.917], [-1.594, 6.443, -2.917], [-1.594, 0.92, -2.917], [0.0, 3.682, -2.917], [1.594, 6.443, -2.917], [-4.783, 2.761, -2.277], [-3.188, 5.522, -2.277], [-1.594, 2.761, -2.277], [0.0, 5.522, -2.277], [0.0, 0.0, -2.277], [1.594, 2.761, -2.277], [3.188, 5.522, -2.277], [-4.783, 2.761, -0.32], [-3.188, 5.522, -0.32], [-1.594, 2.761, -0.32], [0.0, 5.522, -0.32], [0.0, 0.0, -0.32], [1.594, 2.761, -0.32], [3.188, 5.522, -0.32], [-6.377, 3.682, 0.32], [3.188, 3.682, 0.32], [-3.188, 3.682, 0.32], [-1.594, 6.443, 0.32], [-1.594, 0.92, 0.32], [0.0, 3.682, 0.32], [1.594, 6.443, 0.32], [-6.377, 3.682, 2.277], [3.188, 3.682, 2.277], [-3.188, 3.682, 2.277], [-1.594, 6.443, 2.277], [-1.594, 0.92, 2.277], [0.0, 3.682, 2.277], [1.594, 6.443, 2.277], [-4.783, 2.761, 2.917], [-3.188, 5.522, 2.917], [-1.594, 2.761, 2.917], [0.0, 5.522, 2.917], [0.0, 0.0, 2.917], [1.594, 2.761, 2.917], [3.188, 5.522, 2.917], [-4.783, 2.763, 4.863], [-3.189, 5.524, 4.862], [-1.599, 2.764, 4.868], [0.007, 5.534, 4.865], [0.001, 0.002, 4.863], [1.599, 2.758, 4.865], [3.189, 5.529, 4.861], [-6.375, 3.676, 5.523], [3.191, 3.689, 5.506], [-3.199, 3.686, 5.517], [-1.598, 6.444, 5.504], [-1.593, 0.917, 5.508], [0.004, 3.687, 5.485], [1.604, 6.452, 5.526], [0.001, 3.705, 7.415], [3.202, 3.708, 7.444], [-1.6, 6.447, 7.447], [-1.594, 0.903, 7.455], [-3.216, 3.685, 7.466], [-6.374, 3.653, 7.472], [1.616, 6.459, 7.482], [-1.592, 2.769, 8.023], [1.603, 2.762, 8.042], [0.004, 5.542, 8.062], [-1.598, 8.272, 8.125], [-3.201, 5.528, 8.114], [3.194, 5.52, 8.158], [-4.787, 2.766, 8.2], [-1.557, 2.719, 9.929], [1.602, 2.79, 9.937], [0.014, 5.618, 9.998], [-3.169, 5.538, 10.055], [6.295, 5.483, 10.093], [3.21, 5.581, 10.159], [-4.792, 2.724, 10.201], [0.011, 3.743, 10.531], [-1.575, 0.979, 10.704], [-3.119, 3.674, 10.676], [-6.465, 3.721, 10.714], [-1.605, 6.411, 10.722], [3.188, 3.652, 10.771], [1.597, 6.412, 10.787], [0.092, 3.845, 12.307], [1.14, 1.413, 12.389], [-2.677, 3.698, 12.396], [2.742, 3.525, 12.492], [-1.468, 5.732, 12.807], [-1.159, 1.884, 12.907], [1.581, 5.604, 12.92], [-4.752, 3.859, 13.368], [-7.235, 3.169, 14.565], [-4.01, 6.145, 14.56], [-3.338, 1.89, 14.633], [-0.108, 4.528, 14.831], [-1.663, 6.472, 15.147], [2.358, 5.12, 15.163], [-0.882, 2.282, 15.233], [-4.906, 3.623, 15.638], [-2.513, 4.2, 16.168], [1.582, 2.788, 16.123], [0.69, 6.931, 16.121], [4.723, 5.588, 16.056], [-4.825, 3.828, 17.934], [-0.846, 2.359, 17.688], [-1.665, 6.532, 17.66], [2.336, 5.17, 17.66], [0.735, 6.988, 18.486], [4.727, 5.635, 18.459], [-2.412, 4.26, 18.514], [1.527, 2.898, 18.498], [-3.226, 1.936, 19.253], [-7.244, 3.307, 19.243], [-0.054, 4.697, 19.212], [-4.022, 6.171, 19.253], [0.758, 7.012, 20.882], [4.741, 5.674, 20.882], [-2.454, 4.269, 20.897], [1.549, 2.89, 20.895], [-0.046, 4.731, 21.615], [3.937, 3.36, 21.63], [-3.234, 1.968, 21.641], [0.748, 0.593, 21.625]]}, "structure_relaxed_in_r2scan": {"lattice_angstrom": [[6.377, 5.523, 0.0], [-7.971, 2.761, 0.0], [3.124, 0.168, 38.219]], "species": ["Pt", "Pt", "Pt", "Pt", "Pt", "Pt", "Pt", "Pt", "Si", "Si", "Si", "Si", "Pt", "Pt", "Pt", "Pt", "Ga", "Ga", "Ga", "Ga", "Ga", "Ga", "Ga", "N", "N", "N", "N", "N", "N", "N", "Ga", "Ga", "Ga", "Ga", "Ga", "Ga", "Ga", "N", "N", "N", "N", "N", "N", "N", "Ga", "Ga", "Ga", "Ga", "Ga", "Ga", "Ga", "N", "N", "N", "N", "N", "N", "N", "Ga", "Ga", "Ga", "Ga", "Ga", "Ga", "Ga", "N", "N", "N", "N", "N", "N", "N", "Ga", "Ga", "Ga", "Ga", "Ga", "Ga", "Ga", "N", "N", "N", "N", "N", "N", "N", "Ga", "Ga", "Ga", "Ga", "Ga", "Ga", "Ga", "N", "N", "N", "N", "N", "N", "N", "Ga", "Ga", "Ga", "Ga", "Ga", "Ga", "Ga", "N", "N", "N", "N", "N", "N", "N", "Ga", "Ga", "Ga", "Ga", "Ga", "Ga", "Ga", "N", "N", "N", "N", "N", "N", "N", "Ga", "Ga", "Ga", "Ga", "Ga", "Ga", "Ga", "N", "N", "N", "N", "N", "N", "N", "Si", "Si", "Si", "Si", "Pt", "Pt", "Pt", "Pt", "Pt", "Pt", "Pt", "Pt", "Si", "Si", "Si", "Si", "Pt", "Pt", "Pt", "Pt", "Pt", "Pt", "Pt", "Pt", "Si", "Si", "Si", "Si", "Pt", "Pt", "Pt", "Pt", "Pt", "Pt", "Pt", "Pt", "Si", "Si", "Si", "Si"], "cartesian_positions_angstrom": [[3.198, 3.68, -15.906], [0.003, 0.895, -15.861], [-0.773, 5.053, -15.852], [-3.971, 2.316, -15.872], [3.971, 5.945, -14.329], [-3.198, 4.644, -14.335], [0.861, 3.203, -14.329], [0.018, 7.359, -14.3], [3.2, 3.679, -13.441], [0.001, 0.881, -13.398], [-0.757, 5.064, -13.397], [-3.985, 2.324, -13.421], [-1.581, 2.76, -13.193], [1.658, 5.527, -12.93], [-2.405, 6.847, -12.926], [-5.6, 4.176, -12.923], [-1.596, 2.762, -10.743], [3.083, 5.53, -10.73], [-3.131, 5.613, -10.732], [1.639, 2.664, -10.728], [-1.658, 8.195, -10.716], [0.106, 5.51, -10.717], [-4.832, 2.866, -10.71], [-1.651, 0.894, -10.112], [0.051, 3.647, -10.11], [-3.186, 3.745, -10.111], [3.186, 3.682, -10.066], [-1.504, 6.39, -9.992], [1.593, 6.55, -9.999], [-6.472, 3.631, -9.987], [-1.612, 0.911, -8.13], [-3.189, 3.702, -8.13], [0.016, 3.672, -8.13], [3.187, 3.682, -8.102], [-1.57, 6.429, -8.06], [-6.404, 3.668, -8.056], [1.593, 6.473, -8.063], [-1.595, 2.762, -7.501], [1.596, 2.758, -7.461], [-3.188, 5.527, -7.463], [3.183, 5.523, -7.464], [0.02, 5.504, -7.447], [6.348, 5.515, -7.445], [-4.776, 2.788, -7.447], [-4.778, 2.77, -5.497], [-3.19, 5.521, -5.507], [-1.594, 2.761, -5.529], [0.006, 5.514, -5.497], [-0.011, -0.0, -5.496], [1.593, 2.763, -5.507], [3.189, 5.523, -5.508], [-6.38, 3.682, -4.87], [3.188, 3.682, -4.871], [-3.181, 3.683, -4.871], [-1.593, 6.44, -4.87], [-1.6, 0.927, -4.871], [-0.003, 3.675, -4.871], [1.596, 6.446, -4.87], [-6.377, 3.682, -2.917], [3.188, 3.682, -2.917], [-3.188, 3.682, -2.917], [-1.594, 6.443, -2.917], [-1.594, 0.92, -2.917], [0.0, 3.682, -2.917], [1.594, 6.443, -2.917], [-4.783, 2.761, -2.277], [-3.188, 5.522, -2.277], [-1.594, 2.761, -2.277], [0.0, 5.522, -2.277], [0.0, 0.0, -2.277], [1.594, 2.761, -2.277], [3.188, 5.522, -2.277], [-4.783, 2.761, -0.32], [-3.188, 5.522, -0.32], [-1.594, 2.761, -0.32], [0.0, 5.522, -0.32], [0.0, 0.0, -0.32], [1.594, 2.761, -0.32], [3.188, 5.522, -0.32], [-6.377, 3.682, 0.32], [3.188, 3.682, 0.32], [-3.188, 3.682, 0.32], [-1.594, 6.443, 0.32], [-1.594, 0.92, 0.32], [0.0, 3.682, 0.32], [1.594, 6.443, 0.32], [-6.377, 3.682, 2.277], [3.188, 3.682, 2.277], [-3.188, 3.682, 2.277], [-1.594, 6.443, 2.277], [-1.594, 0.92, 2.277], [0.0, 3.682, 2.277], [1.594, 6.443, 2.277], [-4.783, 2.761, 2.917], [-3.188, 5.522, 2.917], [-1.594, 2.761, 2.917], [0.0, 5.522, 2.917], [0.0, 0.0, 2.917], [1.594, 2.761, 2.917], [3.188, 5.522, 2.917], [-4.784, 2.756, 4.867], [-3.19, 5.517, 4.865], [-1.601, 2.757, 4.872], [0.005, 5.528, 4.869], [-0.002, -0.006, 4.868], [1.596, 2.752, 4.869], [3.188, 5.524, 4.866], [-6.376, 3.669, 5.522], [3.19, 3.682, 5.503], [-3.199, 3.679, 5.521], [-1.6, 6.436, 5.507], [-1.594, 0.912, 5.512], [0.001, 3.682, 5.485], [1.601, 6.447, 5.528], [-0.004, 3.697, 7.42], [3.199, 3.693, 7.446], [-1.604, 6.435, 7.456], [-1.595, 0.894, 7.464], [-3.216, 3.673, 7.476], [-6.376, 3.64, 7.477], [1.611, 6.449, 7.49], [-1.591, 2.759, 8.033], [1.596, 2.753, 8.036], [0.0, 5.531, 8.069], [-1.597, 8.259, 8.126], [-3.204, 5.514, 8.119], [3.192, 5.507, 8.148], [-4.788, 2.756, 8.207], [-1.559, 2.703, 9.949], [1.587, 2.777, 9.927], [0.002, 5.595, 10.016], [-3.179, 5.517, 10.07], [6.295, 5.465, 10.104], [3.202, 5.562, 10.149], [-4.791, 2.715, 10.219], [0.01, 3.727, 10.553], [-1.584, 0.949, 10.688], [-3.115, 3.654, 10.695], [-6.464, 3.713, 10.706], [-1.617, 6.394, 10.719], [3.166, 3.636, 10.756], [1.592, 6.398, 10.774], [0.1, 3.81, 12.34], [1.17, 1.424, 12.386], [-2.676, 3.658, 12.427], [2.707, 3.493, 12.48], [-1.498, 5.732, 12.802], [-1.146, 1.828, 12.88], [1.607, 5.595, 12.887], [-4.73, 3.945, 13.402], [-7.223, 3.148, 14.557], [-4.0, 6.264, 14.531], [-3.33, 1.912, 14.622], [-0.079, 4.516, 14.772], [-1.64, 6.454, 15.167], [2.363, 5.157, 15.178], [-0.867, 2.294, 15.193], [-4.92, 3.572, 15.642], [-2.517, 4.245, 16.113], [1.589, 2.785, 16.101], [0.696, 6.894, 16.112], [4.746, 5.651, 16.061], [-4.818, 3.852, 17.908], [-0.85, 2.407, 17.652], [-1.663, 6.577, 17.656], [2.353, 5.19, 17.65], [0.736, 7.033, 18.451], [4.733, 5.67, 18.432], [-2.399, 4.295, 18.452], [1.528, 2.932, 18.454], [-3.23, 1.974, 19.216], [-7.241, 3.354, 19.214], [-0.051, 4.73, 19.183], [-4.018, 6.192, 19.224], [0.75, 7.031, 20.82], [4.737, 5.714, 20.833], [-2.463, 4.304, 20.826], [1.55, 2.912, 20.834], [-0.048, 4.754, 21.564], [3.939, 3.405, 21.576], [-3.234, 1.995, 21.589], [0.756, 0.611, 21.575]]}}, {"contact_face": "(110)", "contact_strains_percent": [7.0, -1.0], "area_angstrom2": 35.2, "formula": "Ga36N36Pt20Si12", "electron_barrier_eV": 0.62, "hole_barrier_eV": 2.54, "interface_energy_J_per_m2": 1.72, "rough_electron_barrier_at_the_opposite_face_eV": 1.5, "k_mesh": [6, 4, 1], "largest_force_eV_per_angstrom": 0.104, "relaxation_settled": true, "thickest_mixed_layer_angstrom": 0.0, "contact_atoms": 32, "contact_atoms_over_3.6_angstrom_from_the_semiconductors": 20, "structure_from_the_learned_potential": {"lattice_angstrom": [[4.783, 2.761, 0.0], [-3.188, 5.523, 0.0], [-0.844, -3.738, 38.019]], "species": ["Si", "Si", "Pt", "Pt", "Pt", "Pt", "Si", "Ga", "Ga", "Ga", "N", "N", "N", "N", "Ga", "Ga", "Ga", "Ga", "N", "Ga", "N", "N", "N", "Ga", "Ga", "Ga", "Ga", "N", "N", "N", "N", "Ga", "Ga", "Ga", "Ga", "N", "N", "N", "N", "Ga", "Ga", "Ga", "Ga", "N", "N", "N", "N", "Ga", "Ga", "Ga", "Ga", "N", "N", "N", "N", "Ga", "Ga", "Ga", "Ga", "N", "N", "N", "N", "Ga", "Ga", "Ga", "Ga", "N", "N", "N", "N", "Ga", "Ga", "Ga", "Ga", "N", "N", "N", "N", "Si", "Si", "Si", "Pt", "Pt", "Pt", "Pt", "Si", "Si", "Pt", "Pt", "Pt", "Pt", "Si", "Si", "Pt", "Pt", "Pt", "Pt", "Si", "Si", "Pt", "Pt", "Pt", "Pt"], "cartesian_positions_angstrom": [[2.926, 3.567, -14.59], [-1.044, 4.961, -14.526], [-1.348, 2.806, -13.192], [0.139, 0.245, -13.195], [0.971, 4.175, -13.092], [2.47, 1.597, -13.113], [1.433, 6.388, -12.363], [1.637, 2.775, -10.86], [-1.468, 2.701, -10.712], [0.013, 0.15, -10.706], [1.592, 6.448, -10.261], [3.177, 3.677, -10.016], [1.609, 0.951, -9.997], [0.043, 3.651, -9.989], [-0.107, 5.437, -10.647], [3.172, 3.671, -8.084], [1.595, 0.933, -8.062], [0.016, 3.664, -8.057], [0.014, 5.524, -7.483], [1.595, 6.443, -8.118], [4.781, 2.748, -7.484], [3.175, 5.525, -7.483], [1.597, 2.756, -7.424], [-1.599, 2.763, -5.506], [0.006, 5.524, -5.505], [-0.0, -0.006, -5.507], [1.597, 2.76, -5.48], [1.594, 6.442, -4.877], [-1.594, 6.435, -4.88], [3.195, 3.684, -4.878], [-0.005, 3.683, -4.88], [1.594, 6.443, -2.917], [-1.594, 6.443, -2.917], [3.188, 3.682, -2.917], [0.0, 3.682, -2.917], [-1.594, 2.761, -2.277], [0.0, 5.522, -2.277], [0.0, 0.0, -2.277], [1.594, 2.761, -2.277], [-1.594, 2.761, -0.32], [0.0, 5.522, -0.32], [0.0, 0.0, -0.32], [1.594, 2.761, -0.32], [1.594, 6.443, 0.32], [-1.594, 6.443, 0.32], [3.188, 3.682, 0.32], [0.0, 3.682, 0.32], [1.594, 6.443, 2.277], [-1.594, 6.443, 2.277], [3.188, 3.682, 2.277], [0.0, 3.682, 2.277], [-1.594, 2.761, 2.917], [0.0, 5.522, 2.917], [0.0, 0.0, 2.917], [1.594, 2.761, 2.917], [-1.589, 2.766, 4.865], [0.002, 5.518, 4.869], [-0.004, 0.009, 4.856], [1.595, 2.763, 4.86], [1.598, 6.457, 5.499], [-1.599, 6.444, 5.506], [3.184, 3.684, 5.519], [0.006, 3.674, 5.527], [1.597, 6.471, 7.43], [1.599, 0.931, 7.44], [3.167, 3.688, 7.46], [0.016, 3.653, 7.483], [0.012, 5.532, 8.028], [3.153, 5.527, 8.105], [-0.006, 0.034, 8.13], [1.625, 2.729, 8.163], [0.047, 5.428, 9.928], [-1.575, 2.845, 10.049], [-0.028, 0.082, 10.054], [1.576, 2.728, 10.152], [0.018, 3.665, 10.55], [1.513, 6.527, 10.69], [-1.514, 6.279, 10.773], [3.148, 3.777, 10.824], [1.351, 6.639, 12.427], [-1.198, 5.701, 12.46], [3.041, 4.006, 12.596], [-1.48, 3.466, 13.682], [0.961, 4.707, 13.707], [2.556, 2.009, 13.836], [0.155, 0.537, 13.865], [0.526, 2.612, 15.219], [1.342, 6.738, 15.43], [0.949, 4.636, 16.578], [0.124, 0.567, 16.638], [-1.427, 3.268, 16.583], [2.509, 1.942, 16.62], [-1.058, 5.374, 17.961], [2.927, 3.992, 18.003], [-1.467, 3.308, 19.338], [2.528, 1.908, 19.343], [0.924, 4.687, 19.324], [0.139, 0.527, 19.366], [1.324, 6.751, 20.734], [0.54, 2.614, 20.71], [0.918, 4.675, 22.065], [0.1, 0.557, 22.106], [-1.461, 3.261, 22.087], [2.511, 1.922, 22.076]]}, "structure_relaxed_in_r2scan": {"lattice_angstrom": [[4.783, 2.761, 0.0], [-3.188, 5.523, 0.0], [-0.645, -3.831, 38.078]], "species": ["Si", "Si", "Pt", "Pt", "Pt", "Pt", "Si", "Ga", "Ga", "Ga", "N", "N", "N", "N", "Ga", "Ga", "Ga", "Ga", "N", "Ga", "N", "N", "N", "Ga", "Ga", "Ga", "Ga", "N", "N", "N", "N", "Ga", "Ga", "Ga", "Ga", "N", "N", "N", "N", "Ga", "Ga", "Ga", "Ga", "N", "N", "N", "N", "Ga", "Ga", "Ga", "Ga", "N", "N", "N", "N", "Ga", "Ga", "Ga", "Ga", "N", "N", "N", "N", "Ga", "Ga", "Ga", "Ga", "N", "N", "N", "N", "Ga", "Ga", "Ga", "Ga", "N", "N", "N", "N", "Si", "Si", "Si", "Pt", "Pt", "Pt", "Pt", "Si", "Si", "Pt", "Pt", "Pt", "Pt", "Si", "Si", "Pt", "Pt", "Pt", "Pt", "Si", "Si", "Pt", "Pt", "Pt", "Pt"], "cartesian_positions_angstrom": [[2.758, 3.67, -14.655], [-1.223, 5.048, -14.669], [-1.533, 2.905, -13.27], [-0.025, 0.313, -13.266], [0.773, 4.221, -13.244], [2.234, 1.718, -13.262], [1.143, 6.418, -12.77], [1.615, 2.756, -10.855], [-1.562, 2.761, -10.752], [0.009, 0.062, -10.726], [1.616, 6.468, -10.038], [3.173, 3.69, -10.071], [1.612, 0.928, -10.04], [0.031, 3.648, -10.036], [0.006, 5.49, -10.616], [3.174, 3.68, -8.125], [1.593, 0.926, -8.095], [0.01, 3.664, -8.092], [0.003, 5.517, -7.463], [1.599, 6.452, -8.092], [4.775, 2.769, -7.461], [3.186, 5.519, -7.46], [1.6, 2.757, -7.445], [-1.597, 2.759, -5.511], [-0.002, 5.52, -5.512], [-0.005, 0.002, -5.512], [1.595, 2.76, -5.503], [1.592, 6.444, -4.868], [-1.596, 6.44, -4.866], [3.188, 3.683, -4.862], [-0.002, 3.68, -4.866], [1.594, 6.443, -2.917], [-1.594, 6.443, -2.917], [3.188, 3.682, -2.917], [0.0, 3.682, -2.917], [-1.594, 2.761, -2.277], [0.0, 5.522, -2.277], [0.0, 0.0, -2.277], [1.594, 2.761, -2.277], [-1.594, 2.761, -0.32], [0.0, 5.522, -0.32], [0.0, 0.0, -0.32], [1.594, 2.761, -0.32], [1.594, 6.443, 0.32], [-1.594, 6.443, 0.32], [3.188, 3.682, 0.32], [0.0, 3.682, 0.32], [1.594, 6.443, 2.277], [-1.594, 6.443, 2.277], [3.188, 3.682, 2.277], [0.0, 3.682, 2.277], [-1.594, 2.761, 2.917], [0.0, 5.522, 2.917], [0.0, 0.0, 2.917], [1.594, 2.761, 2.917], [-1.591, 2.764, 4.869], [-0.001, 5.513, 4.874], [-0.007, 0.007, 4.858], [1.591, 2.76, 4.864], [1.595, 6.455, 5.494], [-1.6, 6.441, 5.5], [3.181, 3.682, 5.514], [0.004, 3.67, 5.531], [1.594, 6.469, 7.432], [1.6, 0.926, 7.442], [3.163, 3.687, 7.463], [0.015, 3.647, 7.5], [0.012, 5.528, 8.026], [3.148, 5.526, 8.101], [-0.008, 0.033, 8.118], [1.626, 2.722, 8.157], [0.048, 5.428, 9.936], [-1.593, 2.844, 10.06], [-0.035, 0.084, 10.047], [1.569, 2.708, 10.163], [0.012, 3.656, 10.529], [1.508, 6.536, 10.678], [-1.518, 6.267, 10.763], [3.137, 3.768, 10.805], [1.368, 6.702, 12.432], [-1.215, 5.665, 12.457], [3.0, 3.986, 12.583], [-1.472, 3.414, 13.672], [0.902, 4.75, 13.665], [2.557, 1.97, 13.805], [0.13, 0.551, 13.835], [0.539, 2.634, 15.176], [1.35, 6.745, 15.394], [0.949, 4.652, 16.551], [0.145, 0.574, 16.601], [-1.421, 3.281, 16.557], [2.514, 1.938, 16.584], [-1.056, 5.366, 17.956], [2.94, 3.987, 17.965], [-1.457, 3.298, 19.312], [2.534, 1.903, 19.309], [0.936, 4.666, 19.295], [0.145, 0.528, 19.332], [1.324, 6.739, 20.708], [0.546, 2.607, 20.701], [0.904, 4.689, 22.031], [0.134, 0.521, 22.053], [-1.468, 3.274, 22.038], [2.525, 1.907, 22.03]]}}], "notes_on_the_results": {"notes": ["in cell 1 one or more of the contact's atoms have at least four N neighbours, as in their nitride, which the mixed layer's thickness can miss; the barrier is that of this reacted interface", "the search could add or remove atoms at the chemical potentials given, as if from a reservoir, and the interface energy includes what that gained; had the two crystals been their only source, with pure elements left over, the same cells would give 1.74 J/m², or less if those elements reacted in turn", "the learned potential has this contact's own cell up to 4% from r²SCAN's, so its choice of cells, and the strain energy that the interface energy rests on, are less sure"]}, "run_times": ["structure search with the learned potential PET-MAD, 3 runs (104 to 182 atoms): 718 to 807 s each on 16 vCPUs (AMD EPYC).", "r²SCAN relaxation in our DFT code, 3 runs (104 to 182 atoms): 176 to 300 s each on 16 vCPUs (AMD EPYC).", "r²SCAN single point in our DFT code (134 atoms): 715 s on 16 vCPUs (AMD EPYC).", "r²SCAN single point in our DFT code, 2 runs (104 to 182 atoms): 107 to 366 s each on 16 vCPUs (AMD EPYC)."]}